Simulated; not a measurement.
{"step": "Cu(C2H5)* → Cu(C2H4)* + H*", "face": "θ-CuAl₂(101)", "about": "Part of a network of reactions for the thermal atomic layer deposition of CuAl2 on itself. The slab was cut from the crystal at rev-vdW-DF2's lattice (a = 6.044, c = 4.870 Å), and is 6.3 Å thick, with its lowest 42% of atoms held and Al and Cu outermost. In rev-vdW-DF2 its surface energy is 20% above that of the lowest face that was tried, (001), at chemical potentials midway between those of the film's equilibria with its two neighbouring solids. In rev-vdW-DF2's tests of this slab with Cl, CO and an adatom, a finer k-mesh than the energies' moved an energy of adsorption by up to 0.03 eV (2.5%), a wider cell (where the site was the same) by 0.01 eV (1.1%), and more held layers by 0.11 eV (10.4%), where the percentages are of those energies' mean size. By rev-vdW-DF2's static energies this ending would take up more Al even at the film's Al-poor limit, so a lone fragment here binds to a face that would probably be partly covered. The film is taken to be this form of the crystal, though it may grow in another, or be amorphous.", "method": "Plane-wave PAW DFT in our DFT code. rev-vdW-DF2 made the structures and vibrations, from starts that learned potentials proposed, and r²SCAN+rVV10, optB88-vdW and RPBE are single points on those structures. optB88-vdW is close kin to rev-vdW-DF2, so their agreement shows little, and RPBE has no dispersion, so it binds large fragments too weakly. A star marks what is adsorbed. Each fragment is alone in its cell on a clean face, where a film that grows is crowded and rough. Energies are electronic, with no zero-point energy unless they say so. The slab is Al48Cu24, with its lowest 30 atoms held, in a cell of 1.41 nm² by 22.5 Å, with a dipole correction. Its k-mesh is 2×2 shifted for structures and 3×3 shifted for energies, which are extrapolated from a Gaussian smearing of 0.2 eV. Each energy had a search for lower electronic states. rev-vdW-DF2's also tested for a magnet, and the other methods have spin only where it found one. Wavenumbers are with the slab held still, so by the reduced mass the stretch of a bond to one of its atoms is too low, by up to about half where that atom is much the lighter. Reactants and products are each at their lowest found, and apart, from runs that aren't among those timed here. Atoms count as bonded within 1.22 times the sum of their covalent radii plus 0.1 Å, and hollows of different stacking aren't told apart.", "search": "The learned potential PET-MAD began 18 scans and 40 guesses with the bonds half made, and refined the lowest, which it also tried at 24 other places. Another learned potential climbed from 32 copies of the lowest tops. DFT tried 4 of the lowest paths, and a lower one may exist. Moves between sites and conformers are taken to be faster than the step. One calculator jumped between all these structures, which is the likely cause of any warning on its trajectory's energy.", "known_errors": ["Against 15 barriers of small molecules on Ru, Rh, Ir and NiAl, derived from measurements (three are those of functionals that match molecular beams, one of them RPBE), the mean absolute error was 0.41 eV (46% of the mean size) in rev-vdW-DF2, 0.50 (55%) in r²SCAN+rVV10, 0.35 (39%) in optB88-vdW and 0.16 (18%) in RPBE. On average rev-vdW-DF2 put the 7 from the gas 0.56 eV (77%) too low, the 5 splittings on the surface 0.29 eV (31%) too low and the 3 recombinations 0.28 eV (22%) too high. In rev-vdW-DF2, 29 differences between them of over 0.2 eV (0.87 on average) were 58% off, and 86% had the right sign. So rev-vdW-DF2 missed our pass mark (0.2 eV and 25%, with differences under 50% off and 85% right in sign). RPBE met it. Trends between faces are barely tested. No measured case had a halogen, a precursor or a large ligand, or was on Mo or a silicide.", "In all 26 whole reactions that were checked against tabulated enthalpies (of metal halides, carbonyls and RuO₄), all four methods put the way from the gaseous precursor to the film too far uphill, by a mean 1.6 to 1.9 eV a molecule (47% to 57% of the mean size). Their spread doesn't show this error, and how it's shared among the steps is unknown.", "A random 162 steps were searched again on PET-MAD alone, about three times as hard and from another seed. In rev-vdW-DF2 its top was over 0.1 eV lower (about 14% of a typical barrier) in 24, and that much higher in 11. Only 10 of the lower ones were converged saddles that lead to the products, and those were at most 0.5 eV lower.", "As a test of the program alone, VASP made r²SCAN+rVV10 single points on the same structures for 1099 steps of smaller fragments without spin. Its barriers differed from our DFT code's by a mean 0.004 eV (0.6% of their mean size), and by at most 0.03."], "outcome": "The top is a saddle that was converged on DFT's forces, with a negative curvature along its mode. DFT relaxations from its two sides gave the structures before and after it. Those could stop at 0.05 eV/Å, so either may be a shelf and no true minimum.", "top_above_the_reactants_eV": {"rev-vdW-DF2": 1.08, "r²SCAN+rVV10": 1.19, "optB88-vdW": 1.09, "RPBE": 1.1, "range": "0.11 eV, 10% of their mean size (0.11 eV without RPBE)"}, "reaction_energy_eV": {"rev-vdW-DF2": 0.33, "r²SCAN+rVV10": 0.31, "optB88-vdW": 0.34, "RPBE": 0.33, "range": "0.03 eV, 9% of their mean size (0.03 eV without RPBE)", "signs": "agree"}, "rates": {"about": "By transition-state theory, at kT/h over the highest in free energy of the top and the two sides, with no tunnelling, diffusion or count of equivalent paths. Where two fragments meet, a constant is per site, and is to be multiplied by both coverages. The adsorbate's atoms vibrate harmonically on a rigid slab, with imaginary modes and those under 50 cm⁻¹ raised to that, which understates the entropy of what is loosely bound.", "°C": [200, 300, 400], "forward": {"rev-vdW-DF2_zero_point_change_to_the_top_eV": -0.15, "rev-vdW-DF2_prefactor_over_the_top_at_300_°C_per_s": "6.7e+12", "log10_rate_constant_per_s": {"rev-vdW-DF2": [2.9, 4.7, 5.9], "r²SCAN+rVV10": [1.7, 3.7, 5.1], "optB88-vdW": [2.7, 4.5, 5.8], "RPBE": [2.6, 4.5, 5.8], "range": [1.2, 1.0, 0.8], "range_without_RPBE": [1.2, 1.0, 0.8]}}, "backward": {"rev-vdW-DF2_zero_point_change_to_the_top_eV": -0.05, "rev-vdW-DF2_prefactor_over_the_top_at_300_°C_per_s": "4.4e+12", "log10_rate_constant_per_s": {"rev-vdW-DF2": [5.2, 6.5, 7.5], "r²SCAN+rVV10": [3.8, 5.3, 6.5], "optB88-vdW": [5.1, 6.5, 7.4], "RPBE": [4.9, 6.3, 7.3], "range": [1.4, 1.2, 1.0], "range_without_RPBE": [1.4, 1.2, 1.0]}}}, "in_rev-vdW-DF2": {"apart": {"Cu(C2H5)*": "Cu to 5 Al and 1 Cu; C to 1 Al", "Cu(C2H4)*": "Cu to 5 Al and 1 Cu", "H*": "H to 1 Al and 1 Cu"}, "along_the_path": {"before": {"eV_against_the_top_on_the_structures_mesh": -1.05, "parting_C5–H6_Å": 1.1, "bonded": "Cu to 5 Al and 1 Cu; C to 1 Al"}, "top": {"eV_against_the_top_on_the_structures_mesh": 0.0, "parting_C5–H6_Å": 1.71, "bonded": "Cu to 5 Al and 1 Cu; H to 1 Al and 1 Cu"}, "after": {"eV_against_the_top_on_the_structures_mesh": -0.78, "parting_C5–H6_Å": 3.1, "bonded": "Cu to 5 Al and 1 Cu; H to 1 Al and 1 Cu"}}, "at_the_top": {"bonds_to_the_slab_Å": {"Cu1–Al(s)": [2.43, 2.52, 2.58, 2.59, 2.76], "Cu1–Cu(s)": [2.58], "H6–Cu(s)": [1.78], "H6–Al(s)": [1.81]}, "own_bonds_Å": {"Cu1–C2": 2.14, "C2–H3": 1.09, "C2–H4": 1.1, "C2–C5": 1.41, "C5–H7": 1.09, "C5–H8": 1.09}, "bader_charge_e": -1.34, "bader_charges_e": {"Cu1": -0.8, "C2": -0.2, "H3": 0.03, "H4": 0.04, "C5": -0.07, "H6": -0.44, "H7": 0.04, "H8": 0.05}, "work_function_eV": {"clean": 4.6, "with_it": 4.27}, "d_band_centre_of_the_bonded_atoms_when_clean_eV": -3.3, "largest_move_of_a_slab_atom_Å": 0.18, "wavenumbers_cm-1": "742i 54 75 96 118 122 166 295 369 473 723 834 838 914 1029 1161 1204 1257 1396 1460 2990 3027 3073 3116", "structure_Å": "Cu1 0.00 0.00 0.38; C2 -0.35 -0.76 2.35; H3 -0.96 0.09 2.66; H4 0.72 -0.68 2.54; C5 -0.92 -2.04 2.55; H6 -1.32 -2.86 1.10; H7 -1.94 -2.14 2.92; H8 -0.28 -2.90 2.76; Al(s) 0.43 0.34 -1.99; Al(s) -1.59 1.77 -0.62; Al(s) 1.45 -2.09 -0.69; Cu(s) 2.48 0.21 -0.28; Al(s) 1.11 2.31 0.00; Al(s) -1.93 -1.57 -0.01; Cu(s) -0.60 -3.72 -0.27"}}, "run_times": ["a search for a fragment's poses with the learned potential PET-MAD (80 atoms): 772 s on 16 vCPUs (AMD EPYC).", "a search for a step's saddles with the learned potential PET-MAD (80 atoms): 1,201 s on 16 vCPUs (Intel Xeon).", "rev-vdW-DF2 search for a saddle and its ends in our DFT code, with the learned potential PET-MAD choosing the steps, 2 runs (80 atoms): 1,729 to 2,124 s each on 16 vCPUs (Intel Xeon).", "rev-vdW-DF2 relaxation of a slab in our DFT code (72 atoms): 53 s on 16 vCPUs (Intel Xeon).", "rev-vdW-DF2 single point on a slab in our DFT code, with a search for lower electronic states, 3 runs (72 to 80 atoms): 18 to 448 s each on 16 vCPUs (AMD EPYC, Intel Xeon).", "r²SCAN+rVV10 single point on a slab in our DFT code, with a search for lower electronic states, 2 runs (72 to 80 atoms): 152 to 290 s each on 16 vCPUs (Intel Xeon).", "optB88-vdW single point on a slab in our DFT code, with a search for lower electronic states, 2 runs (72 to 80 atoms): 28 to 67 s each on 16 vCPUs (AMD EPYC).", "RPBE single point on a slab in our DFT code, with a search for lower electronic states, 2 runs (72 to 80 atoms): 21 to 26 s each on 16 vCPUs (AMD EPYC).", "searches for saddles and their ends with a learned potential, and not DFT (80 atoms): 17 s on one shared H100.", "rev-vdW-DF2 force constants of an adsorbate by finite differences in our DFT code, 2 runs (80 atoms): 275 to 411 s each on 16 vCPUs (AMD EPYC, Intel Xeon)."]}